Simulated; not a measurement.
{"formula": "HfV2O6", "space_group": "Cm", "property": "piezoelectric response", "method": {"name": "r²SCAN+U (U = 1 eV on V), from the Berry phases and stresses of strained cells, the Born charges and the vibrations at Γ, at 0 K, with those charges from Berry phases, and with the electronic permittivity in HSE06, in its magnetic order and averaged over that order's domains", "program": "dft", "known_error": "In our tests of r²SCAN on three crystals like wurtzite, d₃₃ was 2 to 20% from the measured one, and a soft crystal's coefficients, or those whose electrons' and atoms' parts largely cancel, can be much further off; none of those tests was on a magnet."}, "notes": ["Perturbation theory here doesn't take r²SCAN with spin, so the electronic permittivity, on which k² and g rest in part, is HSE06's. In our tests HSE06's electronic permittivity was 5% below the measured one in MnO, and 7 to 25% below PBEsol+U's in four oxides.", "The coefficients are the independent ones of one structural domain, in Voigt's notation, with x along a and y in the plane of a and b. e is for a held strain, and d for a free crystal. Both change sign in the inverted crystal.", "The values leave out spin–orbit coupling.", "The remaining notes are on the crystal's structure and ground state.", "r²SCAN+U can choose the wrong magnetic order, or give one to a crystal that really has none.", "A U can give moments to a compound with one d electron that really has none, as it does the metal SrVO₃, and VO₂, whose ions really pair."], "structure": {"cell": {"a": 9.669, "b": 3.629, "c": 6.523, "beta": 118.2}, "sites": [["Hf", "2a", 0, 0, 0], ["V", "2a", 0.163, 0, 0.608], ["V", "2a", 0.7994, 0, 0.3558], ["O", "2a", 0.0107, 0, 0.6846], ["O", "2a", 0.2335, 0, 0.3482], ["O", "2a", 0.3464, 0, 0.8814], ["O", "2a", 0.6282, 0, 0.0634], ["O", "2a", 0.7077, 0, 0.5732], ["O", "2a", 0.9496, 0, 0.2752]], "relaxed_in": "r²SCAN+U (U = 1 eV on V)", "starting_structure": "a calculated one from the Alexandria database"}, "values": {"largest_longitudinal_e_C_per_m2": 1.65, "largest_longitudinal_d_pC_per_N": 9.8, "largest_shear_d_pC_per_N": 15.1, "size_of_hydrostatic_d_pC_per_N": 4.7, "largest_longitudinal_g_mV_m_per_N": 35.3, "largest_thickness_coupling_k2_percent": 3.8, "largest_shear_thickness_coupling_k2_percent": 8.5, "largest_clamped_film_e31f_C_per_m2": 1.52, "largest_harvesting_figure_GPa": 7.4, "e_C_per_m2": {"e11": -0.24, "e12": 0.42, "e13": -0.02, "e15": 0.69, "e24": 1.19, "e26": 0.48, "e31": -0.16, "e32": 0.67, "e33": 1.03, "e35": 0.53}, "d_pC_per_N": {"d11": -2.2, "d12": 2.1, "d13": 1.6, "d15": 8.5, "d24": 12.5, "d26": 8.4, "d31": -3.9, "d32": 1.7, "d33": 6.7, "d35": 9.2}, "elastic_constants_GPa": {"C11": 316, "C12": 97.8, "C13": 133, "C22": 313, "C23": 111, "C33": 266, "C44": 91.6, "C55": 96.9, "C66": 48.2, "C15": 2.9, "C25": -24.2, "C35": -46.1, "C46": 5.7}}, "ground_state": {"method": "r²SCAN+U", "program": "dft", "energy_above_hull_meV_per_atom": 70, "magnetic_order": "antiferromagnetic"}, "notes_on_the_results": {"notes": ["The longitudinal e is largest in size along (x, y, z) = (0.31, 0.67, 0.67), at +1.65 C/m². Of that, +0.12 comes from the electrons with the atoms held, and +1.53 from the atoms' shifts.", "A plate's most nearly longitudinal thickness vibration has a coupling k² of up to 3.8%, with the plate's normal along (x, y, z) = (0.37, 0.68, 0.64). Along it, the static permittivity with the cell held is 28.8, and the stiffness against stretching is 263 GPa. A shear thickness vibration's k² is up to 8.5%, with the normal along b. Its motion is along (x, y, z) = (0.17, 0.00, 0.99), with an e of 1.26 C/m² in size and a stiffness at zero field of 92.3 GPa. The static permittivity along that normal is 20.8.", "In a film that its substrate holds in the plane, the transverse coefficient e₃₁,f, which is the charge on its faces for a stretch in the plane, is up to 1.52 C/m² in size, with the film's normal along (x, y, z) = (0.55, 0.00, 0.83). With that normal, e₃₁,f is −1.52 C/m² for a stretch along (x, y, z) = (0.83, 0.00, −0.55), against +0.26 for one across that. Of the −1.52, +0.10 comes from the electrons with the atoms held, and −1.62 from the atoms' shifts, to which the vibration at 96 cm⁻¹ (45% O, 39% Hf and 16% V, by kinetic energy) gives −1.33. The harvesting figure e₃₁,f²/ε is up to 7.4 GPa, with the normal along (x, y, z) = (0.49, 0.49, 0.72), where e₃₁,f is 1.47 C/m² in size and the film's relative permittivity is 33.1.", "In size, the largest longitudinal d is 9.8 pC/N, along (x, y, z) = (0.37, 0.53, 0.76). The largest voltage coefficient g of a plate with electrodes on its faces, which is d over the free crystal's permittivity, both along its normal, is 35.3 mV m/N, along (x, y, z) = (0.32, 0.74, 0.59). The largest shear coefficient of any cut is 15.1 pC/N in size, with the field along b, and the shear in a plane that contains the field. The hydrostatic coefficient, which is the polarisation that an equal pressure on all sides gives, is 4.7 pC/N in size.", "For comparison, the crystal was relaxed again and calculated wholly in PBEsol, with a U of 2.4 eV on V. Its volume there is 0.7% smaller. Its gap on the k-mesh is then 1.21 eV. That gives a largest longitudinal e of 2.24 C/m² and d of 18.1 pC/N. That relaxation, and any run in PBEsol with phonons or Berry phases, count in this record's times, but not in its values.", "The remaining notes are on the crystal's structure and ground state.", "Another structure of this formula, one from Alexandria in space group C2/m, lies 13 meV per atom below the crystal."]}, "run_times": {"this_property": ["r²SCAN+U finite-difference Γ-point phonons with their ground state (18 atoms, 120 k-points, spin-polarised): 31 min on 16 vCPUs (AMD EPYC).", "r²SCAN+U single point with Berry-phase polarisation, 68 runs (18 atoms, 210 k-points, spin-polarised): 33 to 97 s each on 16 vCPUs, summing to 59 min.", "HSE06 single point (18 atoms, 45 k-points, spin-polarised): 9.3 min on 16 vCPUs (AMD EPYC).", "HSE06 DFPT permittivity and Born charges with their ground state (18 atoms, 45 k-points, further k-points of its own for the field's response, spin-polarised): 8.2 min on 32 vCPUs (AMD EPYC).", "PBEsol+U single point, 4 runs (18 atoms, spin-polarised): from 13 s (36 k-points, light settings) to 32 s (48 k-points) on 4 vCPUs (AMD EPYC), summing to 84 s.", "PBEsol+U single point (18 atoms, 200 k-points, spin-polarised): 35 s on 16 vCPUs (AMD EPYC).", "PBEsol+U search for the lowest filling of the orbitals, 2 runs (18 atoms, 12 k-points, spin-polarised, light settings): 9 to 21 s each on 4 vCPUs (AMD EPYC).", "PBEsol+U relaxation (18 atoms, 48 k-points, spin-polarised, 8 steps): 27 s on 16 vCPUs (AMD EPYC).", "PBEsol+U single point with band energies, 3 runs (18 atoms, 200 k-points, spin-polarised): from 39 s (bands at 45 k-points) to 53 s (bands at 190 k-points) on 16 vCPUs (AMD EPYC), summing to 2.2 min.", "PBEsol+U DFPT Γ-point phonons, permittivity and Born charges with their ground state (18 atoms, 120 k-points, further k-points of its own for the field's response, spin-polarised): 9.1 min on 16 vCPUs (AMD EPYC).", "PBEsol+U single point with Berry-phase polarisation, 13 runs (18 atoms, 210 k-points, spin-polarised): 35 to 54 s each on 16 vCPUs (AMD EPYC), summing to 8.9 min.", "Together these used 37 vCPU-hours."]}}